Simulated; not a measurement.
{"formula": "CdS", "space_group": "P6_3mc", "property": "a dopant's or impurity's charge states, levels and formation energy", "of": {"defect": "Mn on Cd's site"}, "series": ["Guests on Cd's site in CdS (P6_3mc)", "Mn on Cd's site in different crystals"], "results": {"r²SCAN+rVV10": {"method": {"name": "r²SCAN+rVV10 supercell at one k-point, searched from several starting structures in PBEsol, corrected for its size, and set against HSE06's band edges", "program": "VASP 6.6.1 for the supercells and the alignment of the band edges, and our DFT code for the host's permittivities, gap in HSE06 and competing phases, with our own scripts for the search, the relaxations and the size correction", "known_error": "As it's run here, against 45 measured levels of 3d metals on a site (19 in Si or Ge), this method was 0.21 eV off on average, or 17% of the gap (101% at worst), and mostly too high, where guessing mid-gap is 24% off. Any that it didn't find in the gap (8) count as at its edge. That missed our pass mark, since it often mistook the change from one guest to another. As it's run here, 30 levels of 3d metals were 0.19 eV from measured ones on average, or 22% of their mean depth, and mostly too high. Any that it didn't find in the gap (1) count as at its edge. The tests of the method as it's run here weren't blind: the calculation, and our rules for which values count, were refined after results on those cases had been seen, though nothing was fitted to them. With earlier builds and no larger supercell, a blind test passed our mark on 28 levels of Ti to Cu, nearly all in tetrahedral semiconductors, whose depths were 0.18 eV from measured ones on average (21% of the mean depth), though both in gaps of over 3.5 eV were 0.8 eV too high. Formation energies were checked only for 8 interstitial 3d metals in Si, and were 0.43 eV (16%) from measured ones on average, and mostly too low.", "formation_energies": "They are VASP's, all raised by 0.05 eV, which is our DFT code's difference from it on single points at a charge of 0, each with its own elements. That is because VASP's PAW files here are lighter."}, "values": {"host_band_gap_in_HSE06_eV": 2.23, "stable_charges": [1, 0], "transition_levels": [{"charges": "+1/0", "above_valence_band_eV": 0.27, "below_conduction_band_eV": 1.96}], "formation_energy_with_fermi_level_at_valence_band_top_eV": {"+2": 0.31, "+1": -0.16, "0": 0.1}, "formation_energy_with_fermi_level_in_mid_gap_eV": 0.1, "growth_for_these_energies": {"favours_the_defect": "most", "chemical_potentials_from_elements_at_0_K_eV": {"Mn": -0.76, "Cd": 0.0}, "in_equilibrium_with": ["solid MnS from the Materials Project"]}, "unpaired_electrons": {"+1": 4, "0": 5}}, "bader_charges": {"method": "Bader's partition of r²SCAN+rVV10's density in our DFT code, on VASP's structures and spins, in units of e. They are usually much smaller than formal charges.", "by_the_cell's_charge": {"+1": {"guest": 1.3, "atom_that_it_replaces": 0.94, "nearest_neighbours": [{"element": "S", "count": 4, "mean_charge": -0.95, "in_the_perfect_crystal": -0.94}]}, "0": {"guest": 1.24, "atom_that_it_replaces": 0.94, "nearest_neighbours": [{"element": "S", "count": 4, "mean_charge": -1.01, "in_the_perfect_crystal": -0.94}]}}}, "second_code": {"method": "Our DFT code repeated the stable states in r²SCAN+rVV10 as single points on VASP's structures and spins, with its own PAW files and its own energies of the elements. It then searched each for a lower electronic state, with the spin free and the atoms held. The structures, the band edges, any change in a larger supercell and any hydrogen-like estimate are taken from the first calculation, so those aren't checked.", "levels_above_valence_band": {"(+1/0)": {"VASP_eV": 0.27, "dft_eV": 0.27, "difference_as_percent_of_the_gap": 0.3}}, "formation_energy_from_the_elements_in_mid_gap": {"VASP_eV": -0.71, "dft_eV": -0.66, "difference_as_percent": 7.2}, "search_by_charge": {"+1": "It found no state more than 0.05 eV lower.", "0": "It found no state more than 0.05 eV lower."}}}, "HSE06": {"method": {"name": "HSE06 supercell at one k-point, with the atoms relaxed from where r²SCAN+rVV10 left them after a search in PBEsol, and corrected for its size", "program": "Our DFT code, after the semilocal runs in VASP 6.6.1, with our own scripts for the search, the relaxations and the size correction", "known_error": "As it's run here, against 45 measured levels of 3d metals on a site (19 in Si or Ge), this method was 0.18 eV off on average, or 16% of the gap (101% at worst), where guessing mid-gap is 24% off. Any that it didn't find in the gap (7) count as at its edge. That missed our pass mark, since it often mistook the change from one guest to another. As it's run here, 30 levels of 3d metals were 0.18 eV from measured ones on average, or 21% of their mean depth. Any that it didn't find in the gap (5) count as at its edge. The tests of the method as it's run here weren't blind: the calculation, and our rules for which values count, were refined after results on those cases had been seen, though nothing was fitted to them."}, "values": {"host_band_gap_eV": 2.23, "stable_charges": [0], "transition_levels": []}}, "DD-RSH-CAM": {"method": {"name": "DD-RSH-CAM supercell at one k-point, with the atoms relaxed from where r²SCAN+rVV10 left them after a search in PBEsol, and corrected for its size", "program": "Our DFT code, after the semilocal runs in VASP 6.6.1, with our own scripts for the search, the relaxations and the size correction", "known_error": "As it's run here, against 42 measured levels of 3d metals on a site (19 in Si or Ge), this method was 0.23 eV off on average, or 19% of the gap (89% at worst), where guessing mid-gap is 24% off. Any that it didn't find in the gap (7) count as at its edge. That missed our pass mark, since it often mistook the change from one guest to another. It gave no value for 3 more. As it's run here, 27 levels of 3d metals were 0.44 eV from measured ones on average, or 51% of their mean depth. We count that as a miss. Any that it didn't find in the gap (7) count as at its edge. It gave no value for 3 more, which may be the harder ones. The tests of the method as it's run here weren't blind: the calculation, and our rules for which values count, were refined after results on those cases had been seen, though nothing was fitted to them."}, "values": {"host_band_gap_eV": 2.81, "stable_charges": [0], "transition_levels": []}}}, "agreement": "The functionals r²SCAN+rVV10, HSE06 and DD-RSH-CAM disagree on whether this defect can turn positive (a donor level): in r²SCAN+rVV10 it is stable at a charge of +1 and 0; in HSE06 and DD-RSH-CAM at 0. A level counts here however deep it is, and needn't dope the crystal. No level has a value in two of them. These results aren't independent: the hybrids start from r²SCAN+rVV10's structures and spins, or from each other's, and try no other charge, and r²SCAN+rVV10 takes HSE06's band edges.", "formation_energy_from_the_elements_in_mid_gap": {"about": "The guest comes from its element at 0 K, and any atom that it replaces returns to its own, so no compound limits their chemical potentials. The Fermi level is in the middle of HSE06's gap, and each method has its own lowest charge there. The elements have r²SCAN's structures and magnetic orders in each method, but for weak moments and moves worth under 0.05 eV, and any change that r²SCAN found in a larger supercell is added in each. Unless it's noted otherwise, the r²SCAN and rev-vdW-DF2 values are VASP's, shifted by our DFT code's difference from it on single points in r²SCAN. The HSE06 value comes from the same code and supercells as its levels, with no dispersion forces. The rev-vdW-DF2 value comes from single points in VASP on r²SCAN's structures and spins, at each charge within 0.5 eV of the lowest in r²SCAN. HSE06's and rev-vdW-DF2's formation energies haven't been checked against measurements. HSE06's value rests on elemental Mn, and a hybrid is poorly suited to a magnetic metal.", "r²SCAN+rVV10": {"program": "VASP, shifted towards our DFT code", "charge": 0, "energy_eV": -0.66}, "HSE06": {"program": "our DFT code", "charge": 0, "energy_eV": -1.38, "by_charge_with_fermi_level_at_valence_band_top_eV": {"0": -1.38}}, "rev-vdW-DF2": {"program": "VASP, shifted towards our DFT code", "charge": 0, "energy_eV": -0.02}, "agreement": {"on_the_sign": "too near zero to tell", "spread_eV": 1.36, "spread_as_percent_of_the_mean_size": 198}}, "explaining_quantities": {"about": "These are for the first supercell, and the charges that came out stable, except those whose energy is only an estimate. Each functional relaxes from the last one's structure, and stops once it's predicted to gain under 8 meV more (16 in r²SCAN, after its first step), so distances may be a few hundredths of an Å off its own minimum, or still the last one's. One k-point can split bonds that should be equal, by as much as 6% for a soft centre in a narrow gap, and so a splitting of that size doesn't show a real distortion. A guest's move off its site may be false too. Orbitals are Kohn–Sham ones at the supercell's one k-point, which misses the band edges, and count from that functional's own valence-band top with no correction for the cell's charge, so they aren't transition levels. The nearest atoms needn't all be bonded.", "host_band_edges_on_r²SCAN+rVV10's_structure_with_the_mean_potentials_aligned": {"r²SCAN+rVV10": {"valence_band_top_eV": 0.0, "conduction_band_bottom_eV": 1.6}, "HSE06": {"valence_band_top_eV": -0.38, "conduction_band_bottom_eV": 1.85}}, "host_static_permittivity_in_r²SCAN_principal_values": [8.5, 8.5, 9.1], "r²SCAN+rVV10": {"moments_and_shares": "within VASP's atomic spheres", "nearest_atoms_of_the_replaced_atom_Å": {"S": [2.53, 2.53, 2.53, 2.54]}, "by_charge": {"+1": {"nearest_atoms_Å": {"S": [2.34, 2.35, 2.36, 2.37]}, "guest_off_its_site_Å": 0.01, "largest_move_of_a_host_atom_Å": 0.2, "the_cell's_moment_μB": 4, "moment_on_the_guest_μB": 4.03, "highest_filled_orbital": {"eV": -0.08, "percent_on_the_guest": 20}, "lowest_empty_orbital": {"eV": 0.07, "percent_on_the_guest": 30}}, "0": {"no_atom_moved_in_this_functional": true, "nearest_atoms_Å": {"S": [2.4, 2.4, 2.4, 2.4]}, "guest_off_its_site_Å": 0.02, "largest_move_of_a_host_atom_Å": 0.14, "the_cell's_moment_μB": 5, "moment_on_the_guest_μB": 4.35, "highest_filled_orbital": {"eV": 0.09, "percent_on_the_guest": 32}, "lowest_empty_orbital": {"eV": 2.5, "percent_on_the_guest": 5}}}}, "HSE06": {"moments_and_shares": "Hirshfeld's and Voronoi's, in our DFT code", "nearest_atoms_of_the_replaced_atom_Å": {"S": [2.53, 2.53, 2.53, 2.54]}, "by_charge": {"0": {"nearest_atoms_Å": {"S": [2.45, 2.45, 2.45, 2.45]}, "guest_off_its_site_Å": 0.02, "largest_move_of_a_host_atom_Å": 0.1, "the_cell's_moment_μB": 5, "moment_on_the_guest_μB": 4.58, "highest_filled_orbital": {"eV": -0.09, "percent_on_the_guest": 7}, "lowest_empty_orbital": {"eV": 3.17, "percent_on_the_guest": 2}}}}, "DD-RSH-CAM": {"moments_and_shares": "Hirshfeld's and Voronoi's, in our DFT code", "nearest_atoms_of_the_replaced_atom_Å": {"S": [2.53, 2.53, 2.53, 2.54]}, "by_charge": {"0": {"nearest_atoms_Å": {"S": [2.47, 2.47, 2.47, 2.48]}, "guest_off_its_site_Å": 0.01, "largest_move_of_a_host_atom_Å": 0.07, "the_cell's_moment_μB": 5, "moment_on_the_guest_μB": 4.71, "highest_filled_orbital": {"eV": -0.16, "percent_on_the_guest": 2}, "lowest_empty_orbital": {"eV": 3.8, "percent_on_the_guest": 1}}}}}, "structure": {"host": {"relaxed_in": "r²SCAN+rVV10", "relaxed_by": "our DFT code", "cell": {"a": 4.144, "c": 6.736}, "sites": [["Cd", "2b", "1/3", "2/3", 0], ["S", "2b", "1/3", "2/3", 0.3768]], "starting_structure": "a measured one from the Crystallography Open Database"}, "defect_in_r²SCAN+rVV10": {"supercell_vectors_Å": [[8.287, 0.0, -6.736], [-4.144, 7.177, -6.736], [4.144, 7.177, 6.736]], "the_16_nearest_atoms_from_the_guest_by_charge_Å": {"+1": [["S", -1.9, -1.08, -0.83], ["S", -0.06, 2.23, -0.75], ["S", 1.9, -1.17, -0.76], ["S", 0.05, 0.04, 2.37], ["Cd", -2.02, -1.17, 3.34], ["Cd", 2.04, 3.54, 0.02], ["Cd", 0.0, 2.37, -3.33], ["Cd", 4.1, -0.02, -0.02], ["Cd", -2.03, -3.56, -0.04], ["Cd", 2.06, -1.19, -3.34], ["Cd", -4.11, 0.01, 0.01], ["Cd", 2.09, -1.18, 3.35], ["Cd", 0.0, 2.41, 3.35], ["Cd", -2.03, -1.17, -3.41], ["Cd", 2.06, -3.62, 0.02], ["Cd", -2.12, 3.59, -0.01]], "0": [["S", -1.96, -1.13, -0.8], ["S", 1.96, -1.14, -0.79], ["S", 0.02, 0.02, 2.4], ["S", 0.0, 2.27, -0.79], ["Cd", -2.03, -1.17, 3.34], ["Cd", -2.03, -1.17, -3.35], ["Cd", 2.07, -1.17, 3.34], ["Cd", 0.02, 2.38, 3.34], ["Cd", 2.05, 3.56, 0.0], ["Cd", 4.11, -0.01, -0.02], ["Cd", 2.08, -1.18, -3.34], ["Cd", -2.06, -3.55, -0.03], ["Cd", 0.02, 2.39, -3.34], ["Cd", -4.11, -0.01, 0.0], ["Cd", -2.06, 3.56, -0.02], ["Cd", 2.06, -3.56, 0.0]]}}}, "notes": {"on all the methods": ["Charges from +3 to −1 were calculated, in a supercell of 48 atoms whose images lie 10.7 Å apart. There, at one mean-value k-point, away from Γ, VASP relaxed 36 defect structures with PBEsol, and then, with r²SCAN+rVV10, the best at each charge that the defect held. A relaxation stops, often at its first step in the second functional, once it is predicted to gain under 4 meV more in the first or 8 meV in the second (16 after its first step), and that gain is counted. One that runs out of steps may have up to 50 meV left. The size correction (after Kumagai and Oba) uses a static permittivity of 8.5 to 9.1 by axis. Of the structures in PBEsol, 8 began from random distortions, at charges of +1 and 0. Where PBEsol left other forms near the best there, the lowest few were relaxed in r²SCAN+rVV10 too. That stage found no clearly lower state that is counted.", "With r²SCAN+rVV10, VASP also ran the states that are stable or nearly so in a larger supercell, of 96 atoms whose images lie 13.5 Å apart, but at a charge of +1, a carrier that was held in the first cell didn't stay localised there by our test, which can be too strict. So they all keep the first cell's energies, of which that state's is less sure than usual.", "Only the nearest neighbours are listed, so longer bonds may be left out.", "Every value leaves out spin–orbit coupling, which in r²SCAN+rVV10 hardly changes the host's gap.", "The host was relaxed with its symmetry kept. On a coarser k-mesh that both codes took, VASP's gap with the supercell's PAW files differs from our DFT code's in HSE06 by −0.007 eV (−0.3%), and in DD-RSH-CAM by +0.011 eV (+0.4%).", "DD-RSH-CAM's share of exact exchange comes from the electronic permittivity in r²SCAN, and wasn't made self-consistent. Fitted to the screening in the random-phase approximation on r²SCAN's bands, its inverse range is 1.25 Å⁻¹.", "The search can still miss a lower structure. In 91 settled defects of a random sample, twelve further random starting structures at each charge that they held lowered the least energy at some Fermi level by over 0.1 eV in 11, in r²SCAN's first supercell. The median of those falls was 0.4 eV (17% of the gap), and the largest 1.9 eV. Counting unstable charges too, 27 of 424 states fell by over 0.1 eV. This record's values include no such further random structures.", "To scale any error here, 0.1 eV is 4.5% of this crystal's gap in HSE06. The tests and other runs of ours that the methods' notes cite mostly used earlier builds of the programs."], "on r²SCAN+rVV10": ["Aligned by the mean electrostatic potential, HSE06's valence-band top lies 0.38 eV below r²SCAN+rVV10's, and its conduction-band bottom 0.26 eV above r²SCAN+rVV10's, whose gap is 1.60 eV with the supercell's settings. Unless it is said below, a deep level stays put while those edges move, so its depth changes by that edge's shift.", "Where one more hole or electron leaves the structure and the other spins much as they were, the number of such carriers that are taken to move with their band edge grows by at most one, and beyond the stable charges it doesn't fall. ", "At a charge of +1, with four unpaired electrons and 92% of the atoms' spin on one Mn, it has 4 S at 2.34 to 2.37 Å, where Cd had 4 S at 2.53 Å. At a charge of 0, with five unpaired electrons and 97% of the atoms' spin on one Mn, it has 4 S at 2.40 Å, where Cd had 4 S at 2.53 Å.", "The following capture's numbers are only for information, and aren't settled, since a carrier didn't stay localised in the larger supercell. At a charge of +1 the defect can capture an electron from the conduction-band bottom, which frees 1.96 eV. The atoms then move, by 1.9 amu^½ Å in mass-weighted distance, and give 0.25 eV to phonons, so the emission peaks at 1.71 eV. Of that relaxation, 0.10 eV is the correction for the cell's size, mostly for the ions' polarisation beyond it. The motion and its forces are only those within the cell. By the forces that set off that motion, the phonons' mean energy is 34 meV, and so the Huang–Rhys factor is 7.4. That makes the band 0.22 eV wide at half its height in the cold, and 0.29 eV at 300 K. The two states' parabolas cross 2.9 eV up, which is the classical barrier to capture without light. Any error in HSE06's gap passes into these energies.", "Where Mn has a partly filled d or f shell, its levels are less sure, since r²SCAN misplaces such a shell.", "With the Fermi level at the valence-band top, the formation energy is 0.99 eV at a charge of +3. By these runs that charge is never stable, and in a larger cell the defect may not keep it.", "With the Fermi level less than 0.16 eV above the valence-band top its energy is below zero, so it would form until it had pushed the Fermi level back.", "At a charge of +2, where it isn't stable, the last carriers may be the band's own, which only so small a cell holds near the defect. The level (+1/0) lies inside r²SCAN's own valence band, and would leave the gap if it moved with that edge to HSE06's.", "The chemical potentials rest on energies at 0 K in r²SCAN+rVV10, by our DFT code, of the elements, the host and any competing phases, each relaxed within its symmetry and searched for lower magnetic states in small cells. Those phases were picked from lists of known and predicted crystals by earlier calculations and learned potentials' estimates, so one may have been missed. Unmeasured cells that seem to be only the host with a little of the guest weren't counted.", "The formation energy depends only on the difference between the two chemical potentials, and other pairs may give the same."], "on HSE06": ["Our DFT code then relaxed the perfect cell and four of the defect's structures in HSE06, on the same lattice but without dispersion forces. The perfect cell's atoms hardly moved. The valence-band top and the gap of 2.23 eV are HSE06's by our DFT code for the crystal's own cell, whose atoms were relaxed likewise, but on a k-mesh and with its symmetry kept. That hardly changed the gap.", "At each structure's end our DFT code searched for a lower electronic state, with the net spin free. The atoms were held in that search, so it can miss a state that is lower only once they have moved. For the states that count it found none more than 0.03 eV lower.", "The defect is neutral at every Fermi level, with no level found in the gap. No positive state was found to be stable in the gap (though the crossing (+1/0) lies only 0.12 eV inside the valence band). No negative state was found to be stable in the gap.", "Counting from the valence-band top, the study from r²SCAN+rVV10's energies, in the same gap, has (+1/0) at 0.26 eV.", "At a charge of 0, with five unpaired electrons and 92% of the atoms' spin on one Mn, it has 4 S at 2.45 Å, where Cd had 4 S at 2.53 Å.", "In HSE06 some of the charge is in a band at a charge of +3, so that state is left out.", "The defect's own relaxation in HSE06 gained 0.04 eV at +2, 0.03 eV at +1 and 0.03 eV at 0.", "Where Mn has a partly filled d or f shell, its levels are less sure, since its starting structures and spins come from semilocal functionals, and a hybrid too can misplace such a shell."], "on DD-RSH-CAM": ["Our DFT code then relaxed the perfect cell and four of the defect's structures in DD-RSH-CAM, on the same lattice but without dispersion forces. The perfect cell's atoms hardly moved. The valence-band top and the gap of 2.81 eV are DD-RSH-CAM's by our DFT code for the crystal's own cell, whose atoms were relaxed likewise, but on a k-mesh and with its symmetry kept. That hardly changed the gap. DD-RSH-CAM's share of exact exchange falls from 100% at short range to 18% at long range, which is the inverse of the crystal's electronic permittivity, and is half way between at 0.4 Å.", "At each structure's end our DFT code searched for a lower electronic state, with the net spin free. The atoms were held in that search, so it can miss a state that is lower only once they have moved. For the states that count it found none more than 0.03 eV lower.", "The defect is neutral at every Fermi level, with no level found in the gap. No positive state was found to be stable in the gap. No negative state was found to be stable in the gap.", "Counting from the valence-band top, the study from r²SCAN+rVV10's energies, in HSE06's gap of 2.2 eV, has (+1/0) at 0.26 eV. That puts (+1/0) 1.96 eV below HSE06's conduction-band bottom.", "At a charge of 0, with five unpaired electrons and 94% of the atoms' spin on one Mn, it has 4 S at 2.47 Å, where Cd had 4 S at 2.53 Å.", "In DD-RSH-CAM some of the charge is in a band at a charge of +3, +2 and +1, so those are left out.", "The defect's own relaxation in DD-RSH-CAM gained 0.07 eV at 0.", "Where Mn has a partly filled d or f shell, its levels are less sure, since its starting structures and spins come from semilocal functionals, and a hybrid too can misplace such a shell.", "These further numbers aren't settled. A state at a charge of +1 isn't counted, since some of the charge is in a band. If it is counted, then by DD-RSH-CAM's own states, at +3, +2, +1 and 0, (+1/0) lies 0.06 eV above the valence-band top. The energy of so spread a hole depends on the cell. At its one k-point, the perfect crystal's highest filled level lies 0.19 eV below the valence-band top, and the hole gains up to 0.31 eV by exchange with itself."]}, "run_times": ["HSE06 single point, with a search for lower states, in our DFT code (48 atoms): 313 s on 8 vCPUs (Intel Xeon).", "HSE06 relaxation, with a search for lower states, in our DFT code, 5 runs (48 atoms): 149 to 790 s each on 8 vCPUs (AMD EPYC, Intel Xeon).", "HSE06 band edges of the host in our DFT code (4 atoms): 19 s on 16 vCPUs (Intel Xeon).", "HSE06 relaxation of the host's own cell in our DFT code (4 atoms): 7 s on 8 vCPUs (AMD EPYC).", "DD-RSH-CAM single point, with a search for lower states, in our DFT code (48 atoms): 249 s on 8 vCPUs (AMD EPYC).", "DD-RSH-CAM relaxation, with a search for lower states, in our DFT code, 5 runs (48 atoms): 168 to 2,275 s each on 8 vCPUs (AMD EPYC, Intel Xeon).", "DD-RSH-CAM band edges of the host in our DFT code (4 atoms): 16 s on 16 vCPUs (Intel Xeon).", "DD-RSH-CAM relaxation of the host's own cell in our DFT code (4 atoms): 24 s on 8 vCPUs (Intel Xeon).", "HSE06 single point of a reference in our DFT code, 2 runs (2 to 29 atoms): 22 to 716 s each on 8 vCPUs (AMD EPYC).", "r²SCAN+rVV10 single point, with a search for lower states, in our DFT code, 3 runs (48 atoms): 140 to 309 s each on 8 vCPUs (Intel Xeon).", "r²SCAN+rVV10 single point of a reference in our DFT code, 2 runs (2 to 29 atoms): 5 to 79 s each on 8 vCPUs (AMD EPYC)."]}